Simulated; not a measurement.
{"formula": "C14H14N2O4S", "space_group": "P-1", "property": "electric field gradients and quadrupole couplings", "method": {"name": "r²SCAN+rVV10", "program": "dft", "known_error": "In our tests on 74 crystals, 83 quadrupole couplings of various elements lay typically 10% from the measured ones, and within 25% four times in five, though small ones can be far off."}, "notes": ["The gradients are for atoms at rest. Vzz is the tensor's principal value of largest size. A coupling is the size of eQVzz/h, for the isotope's tabulated quadrupole moment Q (Stone, IAEA, INDC(NDS)-0833, 2021). A site's number counts its element's sites in the structure's order.", "Our tests had no ²H, and no ¹⁴N in a molecule. Where water or a CH₃, NH₃ or NH₄ group turns, a measured coupling is an average, and can be far smaller.", "The remaining notes are on the crystal's structure and ground state.", "In a crystal of molecules, the gap in r²SCAN+rVV10 was typically 35 to 45% narrower than by G₀W₀ in our tests."], "caution": "Some of these results are doubtful; see the notes after them.", "structure": {"cell": {"a": 6.946, "b": 9.029, "c": 11.272, "alpha": 94.58, "beta": 97.67, "gamma": 105.73}, "sites": [["C", "2i", 0.0422, 0.0988, 0.3266], ["C", "2i", 0.1055, 0.7944, 0.5163], ["C", "2i", 0.0674, 0.3325, 0.5097], ["C", "2i", 0.1156, 0.9107, 0.6086], ["C", "2i", 0.2128, 0.2273, 0.3538], ["C", "2i", 0.2089, 0.5505, 0.9337], ["C", "2i", 0.232, 0.413, 0.9741], ["C", "2i", 0.2262, 0.3448, 0.445], ["C", "2i", 0.2746, 0.8073, 0.445], ["C", "2i", 0.2345, 0.8336, 0.9687], ["C", "2i", 0.2587, 0.686, 0.0116], ["C", "2i", 0.3079, 0.4072, 0.0963], ["C", "2i", 0.3337, 0.6807, 0.1326], ["C", "2i", 0.3575, 0.5459, 0.1742], ["H", "2i", -0.032, 0.9929, 0.744], ["H", "2i", 0.0794, 0.4231, 0.5816], ["H", "2i", 0.1997, 0.9059, 1.0404], ["H", "2i", 0.1512, 0.5477, 0.8392], ["H", "2i", 0.1147, 0.8114, 0.8907], ["H", "2i", 0.2584, 0.8784, 0.3723], ["H", "2i", 0.2489, 1.0101, 0.6303], ["H", "2i", 0.2903, 0.1789, 0.0693], ["H", "2i", 0.2736, 0.6934, 0.4041], ["H", "2i", 0.3587, 0.4442, 0.4658], ["H", "2i", 0.3747, 0.786, 0.1954], ["H", "2i", 0.4214, 0.8622, 0.5012], ["H", "2i", 0.3729, 0.9012, 0.9402], ["H", "2i", 0.4199, 0.5473, 0.2676], ["O", "2i", 0.0955, 0.2885, 0.7832], ["O", "2i", 0.2002, 0.1543, 0.9142], ["O", "2i", 0.4339, 0.083, 0.2493], ["O", "2i", 0.4173, 0.6363, 0.673], ["N", "2i", 0.1726, 0.2785, 0.8854], ["N", "2i", 0.3309, 0.2712, 0.135], ["S", "2i", 0.4122, 0.2362, 0.2721]], "relaxed_in": "r²SCAN+rVV10", "starting_structure": "a measured one from the Crystallography Open Database"}, "values": {"sites": {"C1": {"Vzz_1e21_V_per_m2": 3.18, "asymmetry": 0.26}, "C2": {"Vzz_1e21_V_per_m2": 3.59, "asymmetry": 0.19}, "C3": {"Vzz_1e21_V_per_m2": 2.91, "asymmetry": 0.04}, "C4": {"Vzz_1e21_V_per_m2": 2.84, "asymmetry": 0.07}, "C5": {"Vzz_1e21_V_per_m2": -2.15, "asymmetry": 0.38}, "C6": {"Vzz_1e21_V_per_m2": 3.03, "asymmetry": 0.39}, "C7": {"Vzz_1e21_V_per_m2": 2.83, "asymmetry": 0.53}, "C8": {"Vzz_1e21_V_per_m2": 3.04, "asymmetry": 0.24}, "C9": {"Vzz_1e21_V_per_m2": 0.75, "asymmetry": 0.06}, "C10": {"Vzz_1e21_V_per_m2": 0.84, "asymmetry": 0.14}, "C11": {"Vzz_1e21_V_per_m2": 2.67, "asymmetry": 0.19}, "C12": {"Vzz_1e21_V_per_m2": -2.72, "asymmetry": 0.42}, "C13": {"Vzz_1e21_V_per_m2": 3.67, "asymmetry": 0.01}, "C14": {"Vzz_1e21_V_per_m2": 2.07, "asymmetry": 0.58}, "H1": {"Vzz_1e21_V_per_m2": 2.83, "asymmetry": 0.06, "isotope": "2H", "quadrupole_coupling_size_MHz": 0.195, "highest_NQR_line_MHz": 0.15}, "H2": {"Vzz_1e21_V_per_m2": 2.86, "asymmetry": 0.06, "isotope": "2H", "quadrupole_coupling_size_MHz": 0.198, "highest_NQR_line_MHz": 0.151}, "H3": {"Vzz_1e21_V_per_m2": 2.81, "asymmetry": 0.04, "isotope": "2H", "quadrupole_coupling_size_MHz": 0.194, "highest_NQR_line_MHz": 0.148}, "H4": {"Vzz_1e21_V_per_m2": 2.83, "asymmetry": 0.06, "isotope": "2H", "quadrupole_coupling_size_MHz": 0.196, "highest_NQR_line_MHz": 0.15}, "H5": {"Vzz_1e21_V_per_m2": 2.81, "asymmetry": 0.04, "isotope": "2H", "quadrupole_coupling_size_MHz": 0.194, "highest_NQR_line_MHz": 0.147}, "H6": {"Vzz_1e21_V_per_m2": 2.75, "asymmetry": 0.03, "isotope": "2H", "quadrupole_coupling_size_MHz": 0.19, "highest_NQR_line_MHz": 0.144}, "H7": {"Vzz_1e21_V_per_m2": 2.88, "asymmetry": 0.07, "isotope": "2H", "quadrupole_coupling_size_MHz": 0.199, "highest_NQR_line_MHz": 0.153}, "H8": {"Vzz_1e21_V_per_m2": 3.14, "asymmetry": 0.18, "isotope": "2H", "quadrupole_coupling_size_MHz": 0.217, "highest_NQR_line_MHz": 0.172}, "H9": {"Vzz_1e21_V_per_m2": 2.84, "asymmetry": 0.05, "isotope": "2H", "quadrupole_coupling_size_MHz": 0.196, "highest_NQR_line_MHz": 0.149}, "H10": {"Vzz_1e21_V_per_m2": 2.95, "asymmetry": 0.04, "isotope": "2H", "quadrupole_coupling_size_MHz": 0.204, "highest_NQR_line_MHz": 0.155}, "H11": {"Vzz_1e21_V_per_m2": 2.79, "asymmetry": 0.06, "isotope": "2H", "quadrupole_coupling_size_MHz": 0.193, "highest_NQR_line_MHz": 0.147}, "H12": {"Vzz_1e21_V_per_m2": 2.82, "asymmetry": 0.03, "isotope": "2H", "quadrupole_coupling_size_MHz": 0.195, "highest_NQR_line_MHz": 0.147}, "H13": {"Vzz_1e21_V_per_m2": 2.76, "asymmetry": 0.03, "isotope": "2H", "quadrupole_coupling_size_MHz": 0.191, "highest_NQR_line_MHz": 0.145}, "H14": {"Vzz_1e21_V_per_m2": 2.88, "asymmetry": 0.09, "isotope": "2H", "quadrupole_coupling_size_MHz": 0.199, "highest_NQR_line_MHz": 0.154}, "O1": {"Vzz_1e21_V_per_m2": -22.0, "asymmetry": 0.69, "isotope": "17O", "quadrupole_coupling_size_MHz": 13.6, "highest_NQR_line_MHz": 3.79}, "O2": {"Vzz_1e21_V_per_m2": -20.7, "asymmetry": 0.91, "isotope": "17O", "quadrupole_coupling_size_MHz": 12.8, "highest_NQR_line_MHz": 3.43}, "O3": {"Vzz_1e21_V_per_m2": 11.8, "asymmetry": 0.16, "isotope": "17O", "quadrupole_coupling_size_MHz": 7.33, "highest_NQR_line_MHz": 2.19}, "O4": {"Vzz_1e21_V_per_m2": 11.4, "asymmetry": 0.2, "isotope": "17O", "quadrupole_coupling_size_MHz": 7.03, "highest_NQR_line_MHz": 2.09}, "N1": {"Vzz_1e21_V_per_m2": -2.08, "asymmetry": 0.46, "Vzz_axis": "at 56° to its shortest bond (to O)", "isotope": "14N", "quadrupole_coupling_size_MHz": 1.03, "highest_NQR_line_MHz": 0.891}, "N2": {"Vzz_1e21_V_per_m2": -8.67, "asymmetry": 0.5, "Vzz_axis": "at 88° to the line to its nearest atom, an H", "isotope": "14N", "quadrupole_coupling_size_MHz": 4.29, "highest_NQR_line_MHz": 3.75}, "S": {"Vzz_1e21_V_per_m2": 6.77, "asymmetry": 0.13, "isotope": "33S", "quadrupole_coupling_size_MHz": 11.4, "highest_NQR_line_MHz": 5.7}}}, "ground_state": {"method": "r²SCAN+rVV10", "program": "dft", "energy_above_hull_meV_per_atom": 306, "magnetic_order": "none"}, "notes_on_the_results": {"notes": ["By Löwdin's projections, N1's p orbital along the axis of Vzz holds 1.12 electrons, and the two across it 1.07 each on average; N2's p orbital along the axis of Vzz holds 1.69 electrons, and the two across it 1.27 each on average. These counts move charge from anions to cations, so they compare only between sites with like neighbours, and to about 0.03 electron. In our tests such counts followed large changes of a gradient, but not always those of about 10%.", "Where the asymmetry is near 1, Vzz's sign and axis say little.", "The remaining notes are on the crystal's structure and ground state.", "Its volume ends 8% smaller than in the measured structure from which it began. The calculation leaves out thermal and zero-point expansion."]}, "run_times": {"this_property": ["r²SCAN+rVV10 single point with electric field gradients (70 atoms, 72 k-points): 34 s on 16 vCPUs (AMD EPYC).", "r²SCAN+rVV10 single point (70 atoms, 72 k-points): 55 s on 16 vCPUs (AMD EPYC).", "Together these used 24 vCPU-minutes."]}}